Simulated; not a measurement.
{"formula": "Ca4AuIn", "space_group": "P2_1/m", "property": "Mössbauer parameters", "of": {"nucleus": "197Au"}, "method": {"name": "r²SCAN", "program": "dft", "known_error": "Those of linear gold(I) were 11 to 38% too small, and those of square-planar gold(III) up to 1.9 mm/s off, most of all where the measured one is near zero."}, "notes": ["Spin–orbit coupling is left out, which can move the gradients at and beside Au and In. In our tests it moved some heavy elements' by next to nothing, and Bi's in Bi₂Se₃ by over half.", "The line was fitted to shifts from −1.47 to +2.45 mm/s, so one outside that range may be further off."], "values": {"sites": {"Au": {"isomer_shift_mm_per_s": null, "quadrupole_splitting_mm_per_s": 1.1, "Vzz_1e21_V_per_m2": 10.4, "asymmetry": 0.04, "Vzz_axis": "at 33° to its shortest bond (to Ca)"}}}, "structure": {"cell": {"a": 5.743, "b": 7.475, "c": 8.8, "beta": 100.99}, "sites": [["Ca", "2e", 0.1437, 0.25, 0.0632], ["Ca", "2e", 0.7819, 0.25, 0.6283], ["Ca", "4f", 0.3249, 0.5148, 0.744], ["Au", "2e", 0.6255, 0.25, 0.9567], ["In", "2e", 0.2268, 0.25, 0.4269]], "relaxed_in": "r²SCAN", "starting_structure": "a calculated one from the Alexandria database"}, "ground_state": {"method": "r²SCAN", "program": "dft", "energy_above_hull_meV_per_atom": 68, "magnetic_order": "none"}, "notes_on_the_results": {"notes": ["The parameters are for atoms at rest. Velocities are for the γ ray of 77.3 keV. The splitting has the sign of eQVzz, for the ground level's tabulated quadrupole moment Q of +547 mb (Stone, IAEA, INDC(NDS)-0833, 2021).", "At Au the isomer shift comes out as +7.20 mm/s.", "By Löwdin's projections in the DFT code, Au's d orbitals hold 9.69 electrons, and dxy + dx²−y² − (dxz + dyz)/2 − dz² is +0.02, with z along the axis of Vzz. These counts move charge from anions to cations, so they compare only between sites with like neighbours, and to about 0.03 electron. A positive imbalance makes Vzz more positive, but uneven p orbitals, which aren't counted, often outweigh it.", "The isomer shift is against a source in Pt, from the density at the nucleus by a straight line that is fitted to the measured shifts of 12 sites. It misses those by nearly a fifth of their range, so the shift isn't given as a value."]}, "run_times": {"this_property": ["r²SCAN single point with electric field gradients (12 atoms, 528 k-points): 2.2 min on 4 vCPUs (Intel Xeon).", "r²SCAN single point with electric field gradients on a coarser k-mesh as a check (12 atoms, 270 k-points): 86 s on 4 vCPUs (Intel Xeon).", "r²SCAN single point (12 atoms, 270 k-points): 18 s on 16 vCPUs (AMD EPYC).", "Together these used 19 vCPU-minutes."]}}